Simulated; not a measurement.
{"formula": "Cu2CdGeS4", "space_group": "Pmn2_1", "property": "point defect", "of": {"defect": "Cr on Cu's site"}, "method": {"name": "DD-RSH-CAM supercell at one k-point, with the atoms held where r²SCAN left them after a search in PBEsol, and corrected for its size", "program": "Our DFT code for the hybrid's energies, with VASP 6.6.1 for the search and the defect's orbitals, our DFT code for the band gap and the permittivities, and pydefect 0.10.1 for the correction", "known_error": "Only four levels of V to Ni in semiconductors were checked, which were 0.5 eV from measured ones on average and up to 1.2. Those checks against measurement, and any on this hybrid's levels in the notes, took its energies from VASP, and weren't repeated with our DFT code's, which are used here."}, "notes": ["Charges from +3 to −3 were calculated, in a supercell of 64 atoms whose images lie 11.9 Å apart. There, at one mean-value k-point, away from Γ, VASP relaxed 39 defect structures with PBEsol, and then, with r²SCAN, the best at each charge that the defect held. A relaxation stops, often at its first step in the second functional, once it is predicted to gain under 4 meV more in the first or 8 meV in the second, and that gain is counted. One that runs out of steps may have up to 50 meV left. The size correction (after Kumagai and Oba) uses a static permittivity of 9.8 to 10.7 by axis.", "Where Cr has a partly filled d or f shell, its levels are less sure, since its structures and spins are r²SCAN's, and a hybrid too can misplace such a shell.", "Only the nearest neighbours are listed, so longer bonds may be left out.", "The remaining notes are on the crystal's structure and ground state.", "r²SCAN puts Cu's and Ag's filled d levels too high, so such a compound's gap is typically 0.6 to 1.1 eV too narrow, and can close."], "structure": {"cell": {"a": 7.698, "b": 6.536, "c": 6.293}, "sites": [["Cu", "4b", 0.2494, 0.172, 0], ["Cd", "2a", 0, 0.3423, 0.498], ["Ge", "2a", 0, 0.6776, 0.9958], ["S", "2a", 0, 0.3451, 0.9027], ["S", "2a", 0, 0.7047, 0.3523], ["S", "4b", 0.2304, 0.8449, 0.863]], "relaxed_in": "r²SCAN", "starting_structure": "a measured one from the Crystallography Open Database"}, "values": {"host_band_gap_eV": 2.23, "stable_charges": [1, 0], "transition_levels": [{"charges": "+1/0", "above_valence_band_eV": 1.61, "below_conduction_band_eV": 0.62}]}, "ground_state": {"method": "r²SCAN", "program": "our DFT code", "energy_above_hull_meV_per_atom": 0, "magnetic_order": "none"}, "notes_on_the_results": {"notes": ["VASP then ran DD-RSH-CAM on three of the defect's structures and on the perfect cell, with the atoms held. Those are the states that were stable in r²SCAN or might become so, and the hybrid hasn't tested any other charge. The valence-band top is the perfect cell's highest level, moved by r²SCAN's step from its k-point to the true top, and the gap of 2.2 eV is DD-RSH-CAM's by our DFT code. DD-RSH-CAM's share of exact exchange falls from 100% at short range to 13% at long range, which is the inverse of the crystal's electronic permittivity, and is half way between at 0.4 Å. In our tests DD-RSH-CAM gives Cu₂O its measured gap, but makes those of CuCl, CuBr and CuI 0.5 to 0.8 eV too wide. Our DFT code then ran each of VASP's DD-RSH-CAM supercells again, with its own PAW files, starting from VASP's spins, and sought no other spin. The hybrid's energies and forces, the potentials for its size corrections and the perfect cell's levels are all our DFT code's. VASP's runs give only the shapes and heights of the defect's orbitals, which decide whether a state counts, and the atoms' shares of the spin.", "As the Fermi level rises through the gap, the defect's charge goes from +1 to 0. (+1/0) lies 1.61 eV above the valence-band top and 0.62 eV below the conduction-band bottom. No negative state was found to be stable in the gap.", "Counting from the valence-band top, the study from r²SCAN's energies, in HSE06's gap of 1.7 eV, has (+1/0) at 0.92 eV. That puts (+1/0) 0.75 eV below HSE06's conduction-band bottom.", "At a charge of +1, with four unpaired electrons and 96% of the atoms' spin on one Cr, it has 4 S at 2.37 to 2.40 Å, where Cu had 4 S at 2.30 Å. At a charge of 0, with five unpaired electrons and 93% of the atoms' spin on one Cr, it has 4 S at 2.39 to 2.43 Å, where Cu had 4 S at 2.30 Å.", "In DD-RSH-CAM some of the charge is in a band at a charge of +2, so that state is left out."]}, "run_times": {"this_property": ["Our DFT code, r²SCAN DFPT permittivity and Born charges with their ground state (16 atoms, 72 k-points, 504-point k-mesh for the density and further k-points of its own for the field's response): 3.6 min on 16 vCPUs (AMD EPYC).", "Our DFT code, RPA@r²SCAN dielectric matrix at one q-point with its ground state (16 atoms, 2 k-points, 1,321 empty bands, 150 eV screening cutoff): 35 s on 16 vCPUs (AMD EPYC).", "Our DFT code, DD-RSH-CAM single point (16 atoms, 54 k-points): 3.0 min on 16 vCPUs (AMD EPYC).", "Our DFT code, r²SCAN single point (16 atoms, 36 k-points): 9 s on 4 vCPUs (AMD EPYC).", "Our DFT code, HSE06 single point (16 atoms, 54 k-points): 75 s on 16 vCPUs (AMD EPYC).", "Our DFT code, r²SCAN single point with band energies (16 atoms, 64 k-points, bands at 4 k-points): 14 s on 4 vCPUs (AMD EPYC).", "Our DFT code, r²SCAN DFPT Γ-point phonons, permittivity and Born charges with their ground state (16 atoms, 72 k-points, 504-point k-mesh for the density and further k-points of its own for the field's response): 3.0 min on 16 vCPUs (AMD EPYC).", "pydefect, finite-size charge corrections, 47 runs: 2 to 3 s each on 4 vCPUs, summing to 1.7 min.", "Our DFT code, DD-RSH-CAM single point of a supercell, 4 runs (64 atoms, 1 k-point): from 6.7 min to 40 min (spin-polarised) on 4 vCPUs (Intel Xeon), summing to 77 min.", "Its runs, timed or not, include those on the perfect crystal, and the semilocal search for the defect's structures."]}}